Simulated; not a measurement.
{"formula": "C12H12BF2N3O", "space_group": "P-1", "property": "band gap", "method": {"name": "HSE06, without phonons or spin–orbit coupling, but for the values that name the coupling", "program": "dft", "known_error": ""}, "notes": ["Coordinates of k are in the reciprocal axes of the conventional cell."], "structure": {"cell": {"a": 7.268, "b": 8.013, "c": 10.159, "alpha": 94.01, "beta": 107.85, "gamma": 94.56}, "sites": [["C", "2i", 0.0002, 0.3418, 0.17], ["C", "2i", 0.0143, 0.4843, 0.8411], ["C", "2i", 0.1761, 0.2854, 0.2292], ["C", "2i", 0.1842, 0.2152, 0.5754], ["C", "2i", 0.2158, 0.2784, 0.9139], ["C", "2i", 0.3154, 0.5214, 0.6093], ["C", "2i", 0.3273, 0.5738, 0.2693], ["C", "2i", 0.3454, 0.4003, 0.2812], ["C", "2i", 0.3481, 0.3524, 0.6259], ["C", "2i", 0.4118, 0.2255, 0.9762], ["C", "2i", 0.4329, 0.8274, 0.6366], ["C", "2i", 0.4665, 0.6481, 0.6551], ["H", "2i", 0.0434, 0.2634, 0.5569], ["H", "2i", 0.1317, 0.7429, 0.8731], ["H", "2i", 0.1978, 0.1224, 0.6504], ["H", "2i", 0.1868, 0.1522, 0.2362], ["H", "2i", 0.1686, 0.552, 0.5612], ["H", "2i", 0.187, 0.1481, 0.4785], ["H", "2i", 0.2778, 0.8407, 0.6049], ["H", "2i", 0.4035, 0.1243, 0.0412], ["H", "2i", 0.4631, 0.1751, 0.8923], ["H", "2i", 0.5066, 0.912, 0.7301], ["H", "2i", 0.4875, 0.8713, 0.5546], ["H", "2i", 0.5147, 0.332, 0.0329], ["B", "2i", 0.1297, 0.8213, 0.1988], ["O", "2i", 0.0763, 0.1558, 0.8697], ["N", "2i", 0.1471, 0.6274, 0.2084], ["N", "2i", 0.1938, 0.4378, 0.9031], ["N", "2i", 0.4766, 0.694, 0.3146], ["F", "2i", 0.1846, 0.9058, 0.3308], ["F", "2i", 0.2357, 0.8873, 0.1188]], "relaxed_in": "r²SCAN+rVV10", "starting_structure": "a measured one from the Crystallography Open Database"}, "values": {"band_gap_eV": 3.37, "gap_type": "indirect, but nearly direct", "valence_top_at": "zone-boundary point k = (0.5, 0, 0)", "conduction_bottom_at": "zone-boundary point k = (0.5, −0.5, 0)", "least_direct_gap_eV": 3.39, "least_direct_gap_at": "zone-boundary point k = (0.5, −0.5, 0)", "band_gap_with_spin_orbit_eV": 3.37}, "ground_state": {"method": "r²SCAN+rVV10", "program": "dft", "energy_above_hull_meV_per_atom": 168, "band_gap_eV": 2.72, "magnetic_order": "none"}, "notes_on_the_results": {"notes": ["Spin–orbit coupling doesn't change the gap in r²SCAN on this structure, and so is taken not to change HSE06's.", "The remaining notes are on the crystal's structure and ground state.", "Its volume ends 5% smaller than in the measured structure from which it began. The calculation leaves out thermal and zero-point expansion."]}, "run_times": {"this_property": ["HSE06 single point with band energies (62 atoms, 24 k-points, bands at 4 k-points): 23 s on 32 vCPUs (AMD EPYC).", "r²SCAN single point, 2 runs (62 atoms): 5 s (24 k-points) and 24 s (75 k-points) on 16 vCPUs.", "r²SCAN single point with band energies, 2 runs (62 atoms, 24 k-points): 12 s (bands at 46 k-points) and 20 s (bands at 89 k-points) on 16 vCPUs (AMD EPYC).", "r²SCAN+SOC single point with band energies (62 atoms, 24 k-points, with a search for the band edges over many further k-points): 31 s on 16 vCPUs (AMD EPYC).", "Together these used 37 vCPU-minutes.", "Of these, the runs added for a study of the band edges with spin–orbit coupling (methods run: r²SCAN, r²SCAN+SOC) used 25 vCPU-minutes.", "A calculation may also rest on runs that weren't added for it."]}}